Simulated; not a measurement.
{"formula": "Sr2YPdO6", "space_group": "P2_1/c", "property": "relaxed structure and formation energy", "method": {"name": "r²SCAN", "program": "dft", "known_error": "On oxides and halides in our tests, it missed measured formation enthalpies by 0.07 eV per atom and volumes by 1% on average. Its competing phases and elements may have used one too. Put on one zero, their energies agreed within 0.13 meV per atom in nine of ten, but about one magnetic run in fifty ended in another state."}, "notes": ["A learned potential took the relaxation's first steps, and DFT finished it. No distortion of lower symmetry was looked for, except any that an order of spins or orbitals brings, so the crystal may be unstable against one.", "The hull is built from a list of measured and predicted phases of these elements, in the same method. Most of those were relaxed by a learned potential and then loosely by DFT, which in a few left the potential's cell as it was.", "In our tests the cohesive energies of 22 transition metals missed by 0.4 eV per atom on average, and a compound carries its elements' errors in proportion.", "The states at the Fermi level are averaged over about 0.1 eV.", "A label such as O1 counts that element's sites, in the structure's order.", "Our list of phases has no other structure of this formula, so none was compared.", "Without a U, r²SCAN can turn an insulating oxide or halide with moments into a metal.", "r²SCAN can give a metal moments that are too large, or that the real one lacks, and can choose the wrong order."], "values": {"formation_energy_eV_per_atom": -2.367, "energy_above_hull_meV_per_atom": 56, "cohesive_energy_eV_per_atom": 5.25, "band_gap_eV": 0.0, "states_at_fermi_level_per_eV_per_atom": 0.53, "unenhanced_sommerfeld_coefficient_mJ_per_K2_per_mol_of_atoms": 1.25, "density_g_per_cm3": 5.66, "volume_Å3_per_atom": 13.68, "magnetic_order": "ferromagnetic", "kind_of_order_is_decided_in_this_method": true, "net_moment_μB_per_formula_unit": 1.0, "dimensions_of_bonding": 3, "is_polar": false, "nearest_neighbours_Å": {"Pd–O": 1.97, "Y–O": 2.2, "Sr–O": 2.55}, "neighbours": {"Sr": "10 O at 2.55 to 3.26 Å [2 more O at 3.42 to 3.46 Å]", "Y": "6 O (4 at 2.20 and 2 at 2.21 Å) [YO₆ octahedron]", "Pd": "6 O at 1.97 Å [PdO₆ octahedron]", "O1": "1 Pd at 1.97 Å, 1 Y at 2.20 Å and 4 Sr (2 at 2.55 to 2.65 and 2 at 3.23 to 3.26 Å)", "O2": "1 Pd at 1.97 Å, 1 Y at 2.20 Å and 3 Sr (1 at 2.56, 1 at 2.77 and 1 at 2.90 Å)", "O3": "1 Pd at 1.97 Å, 1 Y at 2.21 Å and 3 Sr (1 at 2.55, 1 at 2.79 and 1 at 2.85 Å)"}, "shortest_distances_of_other_pairs_Å": {"Sr–Pd": 3.38, "Sr–Y": 3.39}, "lowest_mixture_of_other_formulas": [{"formula": "Sr4PdO6", "space_group": "R-3c", "share_of_atoms": 0.412, "formation_energy_eV_per_atom": -2.442, "structure_is_from": "the Materials Project"}, {"formula": "Y2Pd2O7", "space_group": "Fd-3m", "share_of_atoms": 0.344, "formation_energy_eV_per_atom": -2.147, "structure_is_from": "Alexandria"}, {"formula": "SrO2", "space_group": "C2/c", "share_of_atoms": 0.15, "formation_energy_eV_per_atom": -2.097, "structure_is_from": "OQMD"}, {"formula": "Y2O3", "space_group": "Ia-3", "share_of_atoms": 0.094, "formation_energy_eV_per_atom": -3.871, "structure_is_from": "the Materials Project"}], "energy_above_that_mixture_meV_per_atom": 56}, "structure": {"cell": {"a": 5.773, "b": 5.802, "c": 9.964, "beta": 124.94}, "sites": [["Sr", "4e", 0.2588, 0.0345, 0.751], ["Y", "2a", 0, 0, 0], ["Pd", "2d", 0.5, 0, 0.5], ["O", "4e", 0.1941, 0.0158, 0.2647], ["O", "4e", 0.2668, 0.7018, 0.0373], ["O", "4e", 0.3399, 0.2278, 0.0381]], "relaxed_in": "r²SCAN", "before_relaxation": {"source": "a calculated one from the Alexandria database", "space_group": "P2_1/c", "cell": {"a": 5.825, "b": 5.891, "c": 10.068, "beta": 124.85}, "sites": [["Sr", "4e", 0.26, 0.0396, 0.7509], ["Y", "2a", 0, 0, 0], ["Pd", "2d", 0.5, 0, 0.5], ["O", "4e", 0.1873, 0.0205, 0.2638], ["O", "4e", 0.2648, 0.6992, 0.04], ["O", "4e", 0.346, 0.2235, 0.0413]]}}, "notes_on_the_results": {"notes": ["Through its 10 O, Sr shares faces with 2 Sr, 2 Y and 2 Pd, edges with 4 Sr, 2 Y and 2 Pd, and corners with 8 Sr. Through its 6 O, Y shares faces with 4 Sr, edges with 4 Sr, and corners with 6 Pd. Through its 6 O, Pd shares faces with 4 Sr, edges with 4 Sr, and corners with 6 Y.", "The formation energy is relative to fcc Sr (ferromagnetic in r²SCAN, unlike the real metal; the moments lower that metal by about 8 meV per Sr atom), hcp Y (ferromagnetic in r²SCAN, unlike the real metal; the moments lower that metal by about 40 meV per Y atom), fcc Pd (ferromagnetic in r²SCAN, unlike the real metal; the moments lower that metal by about 10 meV per Pd atom) and O₂ molecules.", "The SrO₂ in the mixture lies 9 meV per atom below a measured form, which is in space group I4/mmm (COD 1010114)."]}, "run_times": {"relaxation_and_ground_state": ["The learned potential PET-MAD, first guess at the structure, which DFT may not use (20 atoms): 10 s on 4 vCPUs (Intel Xeon).", "r²SCAN single point, 2 runs (20 atoms): 15 s (96 k-points, light settings) and 26 s (36 k-points, spin-polarised) on 4 vCPUs (AMD EPYC).", "r²SCAN single point, 15 runs (spin-polarised): from 13 s (20 atoms, 96 k-points, light settings) to 4.2 min (80 atoms, 120 k-points) on 16 vCPUs, summing to 14 min.", "r²SCAN relaxation, 4 runs (spin-polarised): from 37 s (20 atoms, 150 k-points, 5 steps) to 3.0 min (40 atoms, 240 k-points, 2 steps) on 16 vCPUs (AMD EPYC), summing to 6.7 min.", "r²SCAN single point (40 atoms, 48 k-points, spin-polarised, light settings): 77 s on 16 vCPUs (AMD EPYC).", "r²SCAN single point with band energies, 2 runs (20 atoms, 480 k-points, spin-polarised): 52 s (bands at 21 k-points) and 73 s (bands at 226 k-points) on 16 vCPUs (AMD EPYC).", "Together these used 6.6 vCPU-hours."]}}